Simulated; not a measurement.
{"formula": "Rb3Tm2Cu4Br13", "space_group": "Pn-3", "property": "surface energy and band edges", "of": {"face": "(1 0 0)", "terminations": ["half a plane of Cu, with 2 Br at 1.04 Å beneath it as cut", "half a plane of Cu, with Rb3Br5 at 1.39 Å beneath it as cut"]}, "method": {"name": "r²SCAN+rVV10 on a slab", "program": "our DFT code"}, "notes": ["The cut leaves half of one plane on each side, and a face that ends in a whole plane can have very different values.", "The cut breaks 10.1 Rb–Br (3.53 to 4.17 Å), 3.4 Cu–Br (2.42 to 2.43 Å) and 1.7 Tm–Br (2.75 Å) bonds per nm², for the two new faces together.", "The slab's two sides differ, so its energy and stress are their means, and any pair of numbers is in the order of the terminations.", "The slab is bare and stoichiometric. A learned potential (PET-OMat) chose its cut and starting positions, from which r²SCAN+rVV10 relaxed it, with its middle held.", "The remaining notes are on the crystal's structure and ground state.", "Tm is calculated as trivalent, with its 4f electrons held in the core, so their moment and levels are left out. Its PAW file is pslibrary's, regenerated with an added f projector that was set by agreement with VASP.", "r²SCAN+rVV10 puts Cu's and Ag's filled d levels too high, so such a compound's gap is typically 1 to 2 eV too narrow, and can close."], "caution": "Some of these results are doubtful; see the notes after them.", "structure": {"origin_choice": 2, "cell": {"a": 10.889}, "sites": [["Rb", "6d", 0.25, 0.75, 0.75], ["Tm", "4b", 0, 0, 0], ["Cu", "8e", 0.3781, 0.3781, 0.3781], ["Br", "2a", 0.25, 0.25, 0.25], ["Br", "24h", 0.0146, 0.2503, 0.9733]], "relaxed_in": "r²SCAN+rVV10", "starting_structure": "a measured one from the Crystallography Open Database", "slab": {"atoms": 176, "thickness_A": 21.8, "surface_cell": {"a": 10.89, "b": 21.78, "gamma": 90.0}}}, "values": {"mean_surface_energy_J_per_m2": null, "ionisation_energy_eV": null, "electron_affinity_eV": null}, "ground_state": {"method": "r²SCAN+rVV10", "program": "our DFT code", "energy_above_hull_meV_per_atom": 10, "magnetic_order_without_4f_moments": "none"}, "notes_on_the_results": {"notes": ["More than 3.5 Å below the face, neighbouring atoms move 0.9 Å against each other as the slab relaxes, so it may no longer be a piece of this crystal. So its figures are unreliable, and none is given as a value.", "The remaining notes are on the crystal's structure and ground state.", "r²SCAN binds monovalent Cu in halides too weakly against divalent Cu and the metal, by 0.3 to 0.5 eV for each Cu atom in our tests against measurement. So it makes the real CuCl, CuBr and CuI unstable, and halides with less Cu too stable. Tm's empty 4f level may really lie below the conduction band, and narrow the gap."], "on_the_method": {"known_error": "None applies, since it gives no value."}}, "run_times": {"this_property": ["The learned potential PET-OMat, first guess at the structure, which DFT may not use (44 atoms): 10 s on 4 vCPUs (AMD EPYC).", "The learned potential PET-OMat, screening and relaxations of candidate slabs, 6 runs: from 11 s (at most 128 atoms) to 10 min (at most 200 atoms, 6 faces) on 16 vCPUs, summing to 24 min.", "Our DFT code, r²SCAN+rVV10 relaxation in a fixed cell, 6 runs (cell with vacuum): from 71 s (88 atoms, 4 k-points, 7 steps) to 7.5 min (176 atoms, 2 k-points, 8 steps) on 16 vCPUs, summing to 21 min.", "Our DFT code, r²SCAN+rVV10 single point, 25 runs: from 18 s (44 atoms, 16 k-points) to 16 min (132 atoms, 20 k-points, cell with vacuum) on 16 vCPUs, summing to 83 min.", "Our DFT code, r²SCAN+rVV10 single point with band energies, 5 runs: from 8 s (44 atoms, 3×3×3 k-mesh, bands at 1 k-point) to 9.5 min (176 atoms, 2 k-points, bands at 10 k-points, cell with vacuum) on 16 vCPUs, summing to 15 min.", "Our DFT code, HSE06 single point with band energies (44 atoms, 4 k-points, bands at 1 k-point): 3.9 min on 32 vCPUs (Intel Xeon).", "Our DFT code, HSE06 single point (44 atoms, 4 k-points, cell with vacuum): 38 min on 16 vCPUs (AMD EPYC).", "Together these used 50 vCPU-hours.", "These runs were for 7 cuts of its faces together."]}}